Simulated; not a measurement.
{"formula": "TiFeNi14", "space_group": "P4/mmm", "property": "Bader charges", "method": {"name": "r²SCAN, with Bader's analysis of the density", "program": "our DFT code", "known_error": "In our tests on over 100 crystals, our DFT code's and VASP's mean charges of an element differed by 0.01 e in the median, and by about 0.3 e at most, in perchlorates, where our DFT code's match a calculation with all the electrons."}, "notes": ["Sites are numbered by element in the order of the structure's list, and are given only where an element's atoms differ by 0.05 e or more.", "A Bader charge is not an oxidation state: in a salt it's usually smaller, and in an alloy it also counts how the atoms share the space.", "Our own script averages the atoms' charges, and gives any maximum of the density on a bond between two like atoms of a non-metal or metalloid to those atoms.", "Electrons between the atoms, as in an electride, count as an atom's unless the density has a maximum there.", "The remaining notes are on the crystal's structure and ground state.", "r²SCAN puts the magnetic metals Cr, Fe and Co too low in energy beside many of their compounds, so one that has been made can seem unstable, most of all where that element is among its competing phases.", "r²SCAN can give a metal moments that are too large, or that the real one lacks, and can choose the wrong order."], "structure": {"cell": {"a": 4.972, "c": 7.021}, "sites": [["Ti", "1a", 0, 0, 0], ["Fe", "1c", 0.5, 0.5, 0], ["Ni", "1b", 0, 0, 0.5], ["Ni", "1d", 0.5, 0.5, 0.5], ["Ni", "2e", 0, 0.5, 0.5], ["Ni", "2f", 0, 0.5, 0], ["Ni", "8r", 0.252, 0.252, 0.2539]], "relaxed_in": "r²SCAN", "starting_structure": "a calculated one from the Alexandria database"}, "values": {"mean_charges_e": {"Ti": 1.43, "Fe": 0.56, "Ni": -0.14}, "charges_of_unlike_sites_e": {"Ni1": 0.03, "Ni2": -0.01, "Ni3": -0.03, "Ni4": -0.31, "Ni5": -0.17}, "mean_basin_volumes_Å3": {"Ti": 8.7, "Fe": 10.0, "Ni": 11.1}}, "ground_state": {"method": "r²SCAN", "program": "our DFT code", "energy_above_hull_meV_per_atom": 43, "magnetic_order": "ferromagnetic"}, "run_times": {"this_property": ["Our DFT code, r²SCAN single point with Bader charges (16 atoms, 1,210 k-points, spin-polarised): 1.9 min on 16 vCPUs (AMD EPYC)."]}}